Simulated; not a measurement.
{"formula": "K2S5", "space_group": "P2_12_12_1", "property": "band gap under pressure", "method": {"name": "r²SCAN+rVV10, from cells of slightly less and more volume with the shape and atoms relaxed, at 0 K", "program": "dft", "known_error": "In our tests of r²SCAN on nine mostly stiff crystals without moments, the gap's dE/d ln V was on average 1.0 eV from the measured one and its dE/dP 7 meV per GPa, though a soft crystal's error per GPa can be many times that."}, "notes": ["The remaining notes are on the crystal's structure and ground state.", "The gap in r²SCAN+rVV10 is typically 20 to 30% too narrow, by our tests."], "caution": "Some of these results are doubtful; see the notes after them.", "values": {"gap_slope_with_pressure_meV_per_GPa": -35.6, "gap_slope_with_log_volume_eV": 0.64, "least_direct_gap_slope_with_log_volume_eV": 0.76, "hydrostatic_bulk_modulus_GPa": 17.9}, "structure": {"cell": {"a": 6.388, "b": 6.597, "c": 16.879}, "sites": [["K", "4a", 0.0832, 0.2466, 0.1611], ["K", "4a", 0.1148, 0.4155, 0.512], ["S", "4a", 0.0548, 0.7497, 0.159], ["S", "4a", 0.055, 0.6137, 0.801], ["S", "4a", 0.0744, 0.363, 0.8754], ["S", "4a", 0.087, 0.9175, 0.5216], ["S", "4a", 0.2462, 0.838, 0.8488]], "relaxed_in": "r²SCAN+rVV10", "starting_structure": "a calculated one from the Materials Project"}, "ground_state": {"method": "r²SCAN+rVV10", "program": "dft", "energy_above_hull_meV_per_atom": 0, "band_gap_eV": 1.92, "magnetic_order": "none"}, "notes_on_the_results": {"notes": ["With 2% less and more volume (steps of 0.02 in ln V), and the shape and atoms relaxed, the pressure changes by +0.38 and −0.34 GPa, which is a bulk modulus of 17.9 GPa. Each 1% of volume changes a by 0.37%, b by 0.23% and c by 0.40%.", "The r²SCAN+rVV10 gap changes by −12 meV when squeezed and by +14 meV when stretched, so dE/d ln V is 0.64 eV and dE/dP is −35.6 meV per GPa.", "The least direct gap changes by −15 meV when squeezed and by +16 meV when stretched, so its dE/d ln V is 0.76 eV and its dE/dP is −42.4 meV per GPa.", "A slope of under 1 eV in the volume is within the method's error, so even its sign is unsure.", "The remaining notes are on the crystal's structure and ground state.", "Only estimates put some other structures of this formula higher, so one may still be lower. They rest partly on a stored DFT result in the DFT code's r²SCAN, shifted by a fit to the scale of the DFT code's r²SCAN+rVV10, and partly on a structure that a learned potential relaxed, and DFT didn't."]}, "run_times": {"this_property": ["r²SCAN+rVV10 relaxation in a fixed cell, 6 runs (28 atoms, 60 k-points): from 31 s (3 steps) to 49 s (5 steps) on 16 vCPUs (AMD EPYC), summing to 4.1 min.", "r²SCAN+rVV10 single point with band energies, 3 runs (28 atoms, 18 k-points, bands at 29 k-points): 16 to 20 s each on 16 vCPUs (AMD EPYC), summing to 56 s.", "Together these used 80 vCPU-minutes."]}}